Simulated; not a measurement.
{"property": "adsorption energy", "adsorbate": "iPrOH", "adsorbate_name": "isopropanol", "adsorbate_formula": "C3H8O", "surface": "Ir(111), with a quarter layer of O in fcc hollows (2×2)", "series": ["Adsorption of water and the alcohols, ROH, on Ir(111), with a quarter layer of O in fcc hollows (2×2), changing the group R", "Adsorption of iPrOH on metals with adsorbed O, changing the metal, with its usual cover of O"], "definition": "The energy of the slab with one adsorbate, less those of the relaxed clean slab and the free adsorbate, so that a negative one means binding. It has no zero-point, thermal or spin–orbit term.", "method": "Plane-wave PAW DFT, with a dipole correction and Gaussian smearing of 0.2 eV, extrapolated to none. r²SCAN+rVV10 relaxed the slabs at a cutoff of 570 eV with a shifted 2×2 mesh, and their energies are single points with a shifted 3×3 mesh. rev-vdW-DF2 and vdW-DF2 each relaxed the lowest structure and its references again, with no search of its own (so a looser form may be lower in it) and with the slab scaled to its own lattice, at 510 eV (570 for vdW-DF2). The free adsorbate is in a box, at Γ with 0.01 eV of smearing, relaxed from a conformer that the learned potential OrbMol chose. The DFT code's cutoffs are the middle of a smooth edge, and its single points have its search for lower electronic states. The slab's runs have no spin.", "slab": "The slab was cut from the bulk crystal, with 4 atomic layers. The lowest 2 are held at the bulk's places. Its cell has 64 Ir and 4 O, and one adsorbate on one side, which is 0.98 per nm².", "search": "The learned potential PET-MAD with D3 and another learned potential proposed poses from 240 starts and 48 further moves. DFT took a few steps in 10 trials, and went on to relax 5. The search was for the whole molecule, and didn't look for its reactions, whose products may lie much lower. Starts were put in contact, so a barrier may lie between the gas and a structure here.", "known_errors": "This sort of face wasn't checked against measurements. On others r²SCAN+rVV10 mostly bound small adsorbates too strongly, with mean errors of 23% for atoms, radicals and CO on bare metals, 31% for other molecules there and 41% on bare conducting compounds. Against the RPA on its own structures, on Cu, Ru, Mo and TiN, r²SCAN+rVV10 bound molecules more strongly by 0.42 eV on average (44%, in 38 cases), and atoms and radicals by 0.45 eV (12%, in 17). rev-vdW-DF2 did so by 21% and 13%. In 70 random cases, two searches that were at least as thorough as this one differed by over 0.05 eV in five (by up to 1.2 eV, or about 50%), and in a sixth only one of them found a minimum with the molecule whole. So a lower structure is missed in a few per cent or more. In 25 cases, 1.3 to 2 times the area moved the energy by 0.02 eV on average (1%), and 0.19 at most. On ten metallic faces two more held layers moved CO's and O's energies by 0.06 eV on average (2%), and by 0.13 at most. ", "adsorption_energy_eV": {"r²SCAN+rVV10": -1.23, "rev-vdW-DF2": -1.01, "vdW-DF2": -0.78}, "agreement": "The 3 functionals agree on the sign. They span 0.45 eV, or 37% of r²SCAN+rVV10's value.", "log10_of_the_desorption_rate_per_s": {"about": "Only an estimate, which takes the binding energy for the barrier. Its prefactor of 1e16 per second is assumed, and could be off by two or three powers of ten. Each 0.1 eV of error in the energy is about another, and r²SCAN+rVV10 mostly binds too strongly, so the true rate is probably higher, and may lie outside the range. A reaction may come first.", "150 °C": {"r²SCAN+rVV10": 1, "range_over_the_functionals": [1, 7]}, "300 °C": {"r²SCAN+rVV10": 5, "range_over_the_functionals": [5, 9]}}, "in_r²SCAN+rVV10": {"geometry": {"about": "A bond here is a distance within 0.4 Å of the sum of two covalent radii, or 0.3 Å with H.", "binding": "Its O is bonded to 1 Ir of the surface. It donates 1 hydrogen bond.", "bonds_to_the_surface": {"adsorbate O (which had bonds to 1 C and 1 H) to surface Ir": {"ang": [2.17], "bond_index_ICOBI": [0.26]}}, "hydrogen_bonds_ang": [{"adsorbate O–H···O": 2.22}], "height_of_its_lowest_O_over_the_outermost_O_ang": 0.93, "its_most_changed_bonds_free_and_adsorbed_ang": {"C–O": [[1.432, 1.474]], "O–H": [[0.961, 0.971]]}, "angles_free_and_adsorbed_deg": {"at its bonded O": [[108.0], [110.1]]}, "largest_move_in_the_slab_but_for_H_ang": {"Ir": 0.06}, "shortest_distance_to_its_periodic_images_ang": 7.26}, "parts_of_the_energy_eV": {"straining_the_slab": 0.07, "straining_the_adsorbate": 0.08, "joining_the_two_in_those_shapes": -1.38}, "rVV10's_term_within_the_whole_eV": -0.42, "bader_charges_e": {"net_on_the_adsorbate's_atoms": 0.13, "at_its_closest_bonds_before_and_after": {"adsorbate O (which had bonds to 1 C and 1 H)": [-1.11, -1.1], "surface Ir": [-0.06, 0.14]}}, "dipole_of_the_free_adsorbate_debye": 1.6, "work_function_clean_and_covered_eV": [5.76, 4.67], "d_band_centre_of_the_clean_site_from_the_fermi_level_eV": {"Ir": -2.27}, "other_relaxed_structures": [{"binding": "1 of its H is bonded to 1 Ir of the surface. It donates 1 hydrogen bond.", "closest_bonds": ["adsorbate H (which had bonds to 1 C) to surface Ir, 1.84 Å"], "energy_from_the_same_zero_eV": -1.0}], "structure": {"about": "In Å, from the slab's nearest atom, with z along the outward normal.", "cell_ang": [[10.844, 0.0, 0.0], [-5.422, 9.391, 0.0], [0.0, 0.0, 29.0]], "adsorbate": ["C -0.93 -1.33 3.80", "C 0.30 -0.68 3.21", "C 1.14 0.09 4.20", "O -0.11 0.27 2.16", "H -1.56 -0.59 4.29", "H -1.51 -1.84 3.02", "H -0.63 -2.07 4.54", "H 0.91 -1.41 2.68", "H 1.97 0.58 3.69", "H 0.54 0.86 4.70", "H 1.53 -0.59 4.96", "H -0.99 0.63 2.36"], "nearest_atoms_of_the_slab": ["Ir 0.00 0.00 0.00", "O -2.68 1.54 1.25", "O 0.00 -3.14 1.22", "O 2.70 1.56 1.22", "Ir 1.42 -2.33 0.01", "Ir -1.30 2.40 0.00", "Ir -2.73 -0.07 0.00", "Ir -1.42 -2.33 0.01", "Ir 1.31 2.39 0.00", "Ir 2.72 -0.07 0.01"]}}, "as_the_other_functionals_relaxed_it": {"rev-vdW-DF2": {"lattice_longer_by_percent": 0.6, "bond_from_its_O_to_Ir_ang": 2.2}, "vdW-DF2": {"lattice_longer_by_percent": 4.0, "binding": "Its O is bonded to 1 Ir of the surface.", "bond_from_its_O_to_Ir_ang": 2.33}}, "orbital_levels_from_the_vacuum_eV": {"about": "An empty level within 1.2 eV of the vacuum is left out.", "r²SCAN+rVV10": {"free_adsorbate": {"highest_filled": -6.49}}}, "runs_below": "They are those on the slab with its adsorbate, and any that ran out of memory. The references' had like inputs, and are left out with their warnings. The first steps were stopped after six on purpose, which the DFT code can call a failure.", "run_times": ["relaxations with a learned potential, and not DFT (80 atoms): 18 s on one shared H100.", "search for poses with the learned potential PET-MAD-S 1.6.0 and D3 (80 atoms): 972 s on 16 vCPUs (Intel Xeon).", "r²SCAN+rVV10 first steps from several poses in the DFT code, 3 runs (80 atoms): 1,039 to 3,069 s each on 8 vCPUs (Intel Xeon).", "r²SCAN+rVV10 relaxation, 5 runs (80 atoms): 90 to 742 s each on 8 vCPUs (AMD EPYC, Intel Xeon).", "r²SCAN+rVV10 single point, 3 runs (80 atoms): 434 to 1,604 s each on 8 vCPUs (AMD EPYC, Intel Xeon).", "rev-vdW-DF2 relaxation (80 atoms): 190 s on 8 vCPUs (AMD EPYC).", "rev-vdW-DF2 single point (80 atoms): 179 s on 8 vCPUs (Intel Xeon).", "vdW-DF2 relaxation (80 atoms): 593 s on 8 vCPUs (Intel Xeon).", "vdW-DF2 single point (80 atoms): 69 s on 16 vCPUs (AMD EPYC)."]}